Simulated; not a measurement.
{"formula": "Li3MoO4", "space_group": "Pmmn", "property": "relaxed structure and formation energy", "method": {"name": "r²SCAN+U (U = 2.7 eV on Mo)", "program": "dft", "known_error": "On oxides and halides with a U in our tests, it missed measured formation enthalpies by 0.03 eV per atom and volumes by 1% on average. Its competing phases and elements may have used any of our builds. Put on one zero, their energies agreed within 0.13 meV per atom in nine of ten, but about one magnetic run in fifty ended in another state."}, "notes": ["A learned potential took the relaxation's first steps, and DFT finished it. No distortion of lower symmetry was looked for, except any that an order of spins or orbitals brings, so the crystal may be unstable against one.", "The hull is built from a list of measured and predicted phases of these elements, in the same method. Most of those were relaxed by a learned potential and then loosely by DFT, which in a few left the potential's cell as it was.", "The energies of the metals with a U, and of O₂, F₂ and Cl₂, each have a shift that is fitted to measured formation enthalpies.", "A label such as Li1 counts that element's sites, in the structure's order.", "The formation energy is relative to bcc Li, Mo's fitted energy and O₂'s fitted energy.", "Our list of phases has no other structure of this formula, so none was compared.", "Its gap is called direct or indirect in the zone of the magnetic cell, which is twice as large as the crystal's primitive cell and folds its bands.", "The gap in r²SCAN+U may be too narrow, but a U on Mo or W can also open a gap in a crystal that is really a metal.", "r²SCAN+U can choose the wrong magnetic order, or give one to a crystal that really has none.", "A U can give moments to a compound with one d electron that really has none, as it does the metal SrVO₃, and VO₂, whose ions really pair."], "caution": "Some of these results are doubtful; see the notes after them.", "values": {"formation_energy_eV_per_atom": -2.218, "energy_above_hull_meV_per_atom": 5, "band_gap_eV": 1.13, "gap_is_direct": false, "least_direct_gap_eV": 1.16, "density_g_per_cm3": 3.67, "volume_Å3_per_atom": 10.22, "magnetic_order": "antiferromagnetic", "kind_of_order_is_decided_in_this_method": true, "net_moment_μB_per_formula_unit": 0.0, "dimensions_of_bonding": 3, "is_polar": false, "nearest_neighbours_Å": {"Mo–O": 1.81, "Li–O": 1.97}, "neighbours": {"Li1": "5 O (2 at 1.99, 2 at 2.05 and 1 at 2.07 Å) [LiO₅ trigonal bipyramid]", "Li2": "5 O at 1.97 to 2.06 Å [LiO₅ trigonal bipyramid]", "Mo": "5 O (1 at 1.81, 2 at 1.86 and 2 at 2.04 Å) [MoO₅ trigonal bipyramid]", "O1": "2 Mo at 2.04 Å and 3 Li (2 at 2.06 and 1 at 2.07 Å)", "O2": "1 Mo at 1.81 Å and 4 Li (2 at 2.01 and 2 at 2.05 Å)", "O3": "1 Mo at 1.86 Å and 4 Li (1 at 1.97, 1 at 1.99 and 2 at 2.05 Å)"}, "shortest_distances_of_other_pairs_Å": {"Li–Li": 2.76, "Li–Mo": 2.89}, "lowest_mixture_of_other_formulas": [{"formula": "Li4MoO5", "space_group": "C2/c", "share_of_atoms": 0.833, "formation_energy_eV_per_atom": -2.256, "structure_is_from": "OQMD"}, {"formula": "LiMoO2", "space_group": "R-3m", "share_of_atoms": 0.167, "formation_energy_eV_per_atom": -2.058, "structure_is_from": "the Materials Project"}], "energy_above_that_mixture_meV_per_atom": 5}, "structure": {"origin_choice": 2, "cell": {"a": 4.076, "b": 6.697, "c": 5.991}, "sites": [["Li", "2a", 0.25, 0.25, 0.1907], ["Li", "4e", 0.25, 0.5055, 0.655], ["Mo", "2b", 0.25, 0.75, 0.1511], ["O", "2a", 0.25, 0.25, 0.845], ["O", "2b", 0.25, 0.75, 0.8497], ["O", "4e", 0.25, 0.521, 0.327]], "relaxed_in": "r²SCAN+U (U = 2.7 eV on Mo)", "before_relaxation": {"source": "a calculated one from the Open Quantum Materials Database", "space_group": "Pmmn", "origin_choice": 2, "cell": {"a": 4.027, "b": 6.876, "c": 5.852}, "sites": [["Li", "2a", 0.25, 0.25, 0.1889], ["Li", "4e", 0.25, 0.5114, 0.6611], ["Mo", "2b", 0.25, 0.75, 0.1638], ["O", "2a", 0.25, 0.25, 0.835], ["O", "2b", 0.25, 0.75, 0.8454], ["O", "4e", 0.25, 0.5162, 0.3245]]}}, "notes_on_the_results": {"notes": ["Through its 5 O, each Li shares edges with 4 Li and 2 Mo, and corners with 6 Li (Li–O–Li 109 to 168°) and 2 Mo. Through its 5 O, Mo shares edges with 6 Li, and corners with 6 Li and 2 Mo (Mo–O–Mo 179°).", "The Li₄MoO₅ in the mixture lies 11 meV per atom below a measured form, which is in space group P-1 (COD 1535531).", "The relaxed crystal is itself among the listed phases, one from OQMD.", "Against the structure on which the magnetic orders were first compared, the lowest one's relaxation strains the crystal by up to 2.3% and shifts atoms by up to 0.06 Å.", "Occupations of the d shells' natural orbitals, out of 1 for each spin, with U = 2.7 eV on Mo: Mo, majority 0.98, 0.40 × 2, 0.35, 0.32 and minority 0.37 × 2, 0.35, 0.29, 0.26.", "The electrons with a U may settle in several states, and this is the lowest that a search found in this cell."]}, "run_times": {"relaxation_and_ground_state": ["The learned potential PET-MAD, first guess at the structure, which DFT may not use (16 atoms): 16 s on 4 vCPUs (AMD EPYC).", "r²SCAN+U single point, 9 runs (16 atoms): from 7 s (120 k-points, light settings) to 18 s (120 k-points, spin-polarised, light settings) on 4 vCPUs (AMD EPYC), summing to 1.8 min.", "r²SCAN+U single point, 8 runs (spin-polarised): from 4 s (32 atoms, 24 k-points, light settings) to 16 s (32 atoms, 120 k-points) on 16 vCPUs (AMD EPYC), summing to 70 s.", "r²SCAN+U search for the lowest filling of the orbitals, 2 runs (spin-polarised, light settings): 24 s (32 atoms, 8 k-points) and 76 s (16 atoms, 16 k-points) on 4 vCPUs (AMD EPYC).", "r²SCAN+U relaxation, 2 runs (16 atoms, spin-polarised): 25 s (540 k-points, 4 steps) and 31 s (224 k-points, 7 steps) on 16 vCPUs (AMD EPYC).", "r²SCAN+U single point, 4 runs (32 atoms, spin-polarised, light settings): from 9 s to 15 s (both of those: 64 k-points) on 16 vCPUs (AMD EPYC), summing to 45 s.", "r²SCAN+U relaxation (32 atoms, 75 k-points, spin-polarised, 9 steps): 1.9 min on 16 vCPUs (AMD EPYC).", "r²SCAN+U single point with band energies, 2 runs (32 atoms, 120 k-points, spin-polarised): 13 s (bands at 34 k-points) and 44 s (bands at 85 k-points) on 16 vCPUs (AMD EPYC).", "Together these used 1.8 vCPU-hours."]}}